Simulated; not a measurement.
{"formula": "MgCdS2", "space_group": "I4_1/amd", "property": "phonon spectrum", "method": {"name": "harmonic phonons by finite displacements in r²SCAN", "program": "The DFT code for the forces and phonopy 4.13 for the interpolation, with our own scripts for the force constants and sums", "known_error": "In our tests of r²SCAN on insulators without moments, the highest optical frequency at Γ, without any longitudinal shift, was typically 1.3% from the measured one (91 crystals) and the entropy at 298 K 1.2% (62), with nine in ten within about 6 and 4%, but one soft polar mode was 30% too low."}, "notes": ["The force constants are from frozen waves at 10 distinct wavevectors, on a superlattice that is at least 15 Å across.", "The LO–TO splitting is from Born charges and ε∞ found by perturbation theory with r²SCAN.", "The optical frequencies at Γ are without the shift of the longitudinal modes.", "The sums over the modes are given whether or not the crystal survives to each temperature, and leave out anharmonicity and thermal expansion.", "An instability between the calculated wavevectors could be missed, as could a weak one to a uniform strain.", "The Debye temperature is that of a Debye spectrum with the same mean frequency, and can lie far from the usual one, which rests on the sound waves.", "The dispersion's lines are in the reciprocal axes of the conventional cell, and run from Γ up to the wave that doubles the primitive cell. A point with * is interpolated, which is least sure for the lowest branches, and can make a real mode imaginary. At ζ = 0 the longitudinal modes have their shift for that direction.", "Wavevectors q are in the reciprocal axes of the conventional cell.", "The remaining notes are on the crystal's structure and ground state.", "The gap in r²SCAN is typically 20 to 30% too narrow, by our tests."], "caution": "The crystal's structure or ground state is in some doubt; see the notes after the results.", "structure": {"origin_choice": 2, "cell": {"a": 5.338, "c": 10.713}, "sites": [["Mg", "4a", 0, 0.75, 0.125], ["Cd", "4b", 0, 0.25, 0.375], ["S", "8e", 0, 0.25, 0.1173]], "relaxed_in": "r²SCAN", "starting_structure": "a calculated one from the Alexandria database"}, "values": {"has_imaginary_modes": false, "highest_frequency_cm-1": 359, "optical_frequencies_at_gamma_cm-1": [68, 68, 88, 113, 114, 114, 146, 146, 180, 180, 213, 218, 218, 220, 222, 239, 260, 260, 261, 261, 284], "highest_longitudinal_frequency_at_gamma_cm-1": 359, "frequencies_at_zone_boundary_cm-1": {"q = (0, 0, 1)": [55, 55, 64, 64, 70, 70, 114, 114, 147, 147, 167, 167, 192, 192, 202, 202, 237, 237, 239, 239, 279, 279, 291, 291], "q = (1/2, 0, 1/2)": [64, 72, 76, 80, 110, 122, 130, 141, 152, 155, 173, 176, 194, 203, 203, 220, 221, 244, 249, 258, 260, 263, 286, 321], "q = (1/2, 1/2, 0)": [74, 74, 109, 109, 112, 112, 121, 121, 142, 142, 142, 142, 171, 171, 213, 213, 237, 237, 274, 274, 284, 284, 301, 301]}, "dispersion_cm-1": {"(ζ, 0, 0)": {"ζ = 0": [0, 0, 0, 68, 68, 88, 113, 113, 120, 146, 146, 180, 213, 218, 218, 220, 222, 239, 252, 260, 260, 261, 284, 330], "ζ = 1/4*": [43, 44, 73, 82, 87, 94, 118, 125, 144, 149, 176, 185, 186, 189, 217, 222, 224, 244, 258, 260, 262, 270, 281, 321], "ζ = 1/2": [60, 60, 78, 80, 113, 122, 128, 143, 145, 150, 156, 179, 192, 202, 220, 222, 225, 246, 249, 256, 264, 272, 289, 305], "ζ = 3/4*": [60, 67, 72, 73, 89, 97, 122, 137, 149, 154, 168, 178, 186, 193, 194, 209, 229, 239, 246, 247, 270, 275, 298, 301], "ζ = 1": [55, 55, 64, 64, 70, 70, 114, 114, 147, 147, 167, 167, 192, 192, 202, 202, 237, 237, 239, 239, 279, 279, 291, 291]}, "(ζ, ζ, 0)": {"ζ = 0": [0, 0, 0, 68, 68, 88, 113, 113, 120, 146, 146, 180, 213, 218, 218, 220, 222, 239, 252, 260, 260, 261, 284, 330], "ζ = 1/8*": [34, 35, 60, 74, 81, 86, 117, 120, 126, 155, 159, 179, 202, 204, 212, 217, 230, 241, 251, 252, 265, 272, 283, 328], "ζ = 1/4": [55, 67, 83, 88, 95, 99, 129, 131, 149, 169, 178, 178, 184, 189, 198, 215, 220, 235, 248, 254, 279, 279, 288, 321], "ζ = 3/8*": [67, 78, 94, 100, 107, 109, 130, 146, 150, 150, 161, 164, 170, 178, 190, 213, 221, 245, 259, 272, 280, 284, 297, 309], "ζ = 1/2": [74, 74, 109, 109, 112, 112, 121, 121, 142, 142, 142, 142, 171, 171, 213, 213, 237, 237, 274, 274, 284, 284, 301, 301]}, "(0, 0, ζ)": {"ζ = 0": [0, 0, 0, 68, 68, 88, 113, 113, 145, 146, 146, 180, 180, 213, 218, 218, 220, 222, 260, 260, 261, 261, 284, 359], "ζ = 1/4*": [24, 24, 43, 67, 67, 89, 114, 114, 139, 146, 146, 181, 181, 201, 216, 216, 222, 233, 252, 252, 268, 268, 281, 354], "ζ = 1/2": [43, 43, 65, 65, 73, 87, 115, 115, 133, 146, 146, 184, 184, 190, 212, 212, 225, 244, 244, 247, 271, 274, 274, 339], "ζ = 3/4*": [53, 53, 64, 64, 76, 77, 114, 114, 146, 147, 147, 180, 188, 188, 206, 206, 229, 239, 239, 254, 268, 278, 278, 317], "ζ = 1": [55, 55, 64, 64, 70, 70, 114, 114, 147, 147, 167, 167, 192, 192, 202, 202, 237, 237, 239, 239, 279, 279, 291, 291]}}, "density_of_states": {"bin_width_cm-1": 20, "percent_of_modes": [0, 0, 2, 10, 7, 7, 7, 9, 7, 10, 8, 8, 8, 8, 4, 3, 2, 0]}, "mean_frequency_cm-1": 180, "mean_frequency_by_element_cm-1": {"Mg": 201, "Cd": 97, "S": 211}, "debye_temperature_of_the_mean_frequency_K": 345, "widest_gap_cm-1": 0, "zero_point_energy_meV_per_atom": 33.5, "vibrational_free_energy_meV_per_atom": {"50 K": 33, "100 K": 30, "200 K": 12, "298 K": -16, "600 K": -145, "1000 K": -375}, "vibrational_entropy_J_per_K_mol_atoms": {"50 K": 2.9, "100 K": 10.2, "200 K": 23.0, "298 K": 31.9, "600 K": 48.7, "1000 K": 61.3}, "isochoric_heat_capacity_J_per_K_mol_atoms": {"50 K": 6.3, "100 K": 14.8, "200 K": 21.4, "298 K": 23.2, "600 K": 24.5, "1000 K": 24.8}, "isochoric_specific_heat_at_298_K_J_per_g_K": 0.463, "mean_on_site_force_constant_N_per_m": {"Mg": 63, "Cd": 76, "S": 91}, "rms_displacement_along_one_axis_at_298_K_Å": {"Mg": 0.105, "Cd": 0.1, "S": 0.092}, "rms_displacement_along_one_axis_at_0_K_Å": {"Mg": 0.062, "Cd": 0.042, "S": 0.053}, "rms_displacement_by_axis_at_298_K_Å": {"Mg": {"c": 0.097, "perpendicular to c": 0.109}, "Cd": {"c": 0.109, "perpendicular to c": 0.095}, "S": {"c": 0.091, "perpendicular to c": 0.092}}}, "ground_state": {"method": "r²SCAN", "program": "dft", "energy_above_hull_meV_per_atom": 61, "magnetic_order": "none"}, "notes_on_the_results": {"notes": ["The zone's boundary is listed only where a wave doubles the cell. The softest mode there has 89% of its kinetic energy on Cd and 11% on S, and moves the atoms mostly perpendicular to c. Cd moves furthest.", "The spectrum has no gap wider than 6 cm⁻¹.", "The remaining notes are on the crystal's structure and ground state.", "Another structure of this formula, one built by analogy in space group P-4m2, lies 43 meV per atom below the crystal."]}, "run_times": {"this_property": ["r²SCAN single point, 7 runs (8 atoms, 128 k-points): 5 to 22 s each on 4 vCPUs, summing to 1.8 min.", "r²SCAN single point, 35 runs: from 6 s (16 atoms, 64 k-points) to 36 s (32 atoms, 32 k-points) on 16 vCPUs, summing to 9.0 min.", "r²SCAN DFPT permittivity and Born charges with their ground state (8 atoms, 5×5×5 k-mesh, further k-points of its own for the field's response): 21 s on 16 vCPUs (Intel Xeon).", "phonopy, phonon spectrum and thermal properties from given force constants (8 atoms): 3 s on 4 vCPUs (AMD EPYC).", "phonopy, phonon density of states from given force constants (8 atoms): 2 s on 4 vCPUs (AMD EPYC).", "phonopy, phonon dispersion from given force constants (8 atoms): 2 s on 4 vCPUs (AMD EPYC).", "Together these used 2.6 vCPU-hours."]}}